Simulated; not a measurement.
{"formula": "Y6C3Se2", "space_group": "C2/m", "property": "plasma frequency and Fermi velocity", "method": {"name": "r²SCAN", "program": "The DFT code and BoltzTraP2 26.3.1", "known_error": "In our tests on 28 metals, its plasma frequencies missed the measured ones by 13% in the median and were mostly too high, most of all in the magnets Fe and FeSn, at 1.7 and 2.6 times the measured."}, "notes": ["BoltzTraP2 interpolated the bands from 251 irreducible k-points. The sums over the Fermi surface are at 300 K, without spin–orbit coupling. The plasma frequency is Drude's, unscreened. All electrons are taken to have one mean free path λ, which isn't calculated. Correlations that make electrons heavier are left out.", "These are the figures of the magnetic order that is given, and can change much with that order."], "caution": "The crystal's structure or ground state is in some doubt; see the notes after the results.", "values": {"plasma_frequency_eV": 2.12, "rms_fermi_velocity_1e5_m_per_s": 3.21, "resistivity_times_mean_free_path_1e-16_ohm_m2": 39.2, "lowest_plasma_frequency_eV": 1.84, "highest_plasma_frequency_eV": 2.4, "resistivity_times_mean_free_path_along_best_axis_1e-16_ohm_m2": 31.3, "resistivity_times_mean_free_path_along_worst_axis_1e-16_ohm_m2": 47.6, "spin_polarisation_of_current_percent": 9}, "structure": {"cell": {"a": 6.428, "b": 11.135, "c": 6.935, "beta": 108.11}, "sites": [["Y", "4i", 0.2636, 0, 0.8031], ["Y", "8j", 0.2319, 0.1686, 0.2011], ["C", "2a", 0, 0, 0], ["C", "4g", 0, 0.3312, 0], ["Se", "4h", 0, 0.1659, 0.5]], "relaxed_in": "r²SCAN", "starting_structure": "a calculated one from the Alexandria database"}, "ground_state": {"method": "r²SCAN", "program": "dft", "energy_above_hull_meV_per_atom": 0, "magnetic_order": "ferromagnetic", "kind_of_order_is_decided_in_this_method": false}, "notes_on_the_results": {"notes": ["The plasma frequency is 2.40 eV at 3° from the normal to the bc plane, 2.08 along b and 1.84 at 3° from c, with a root mean square of 2.12.", "The resistivity times λ is 31.3 × 10⁻¹⁶ Ω m² at 9° from the normal to the bc plane, 42.6 along b and 47.6 at 9° from c, with a harmonic mean of 39.2.", "The mean plasma frequency is 1.57 eV for the majority spin and 1.43 eV for the minority spin, which add in squares. In these sums the two spins have 0.15 and 0.21 states per eV and atom, with root-mean-square velocities of 3.67 and 2.83 × 10⁵ m/s. With one relaxation time, the current's spin polarisation is 9%, in favour of the majority spin.", "The remaining notes are on the crystal's structure and ground state.", "The magnetic order is undecided, since a rougher run with opposed spins, which are slight within the atomic spheres, ended near or below parallel spins and wasn't followed up. DFT often gives a metal weak moments that the real one lacks, so this one's may not be real."]}, "run_times": {"this_property": ["r²SCAN single point with band energies, 3 runs (11 atoms, 448 k-points, spin-polarised): from 37 s (bands at 110 k-points) to 48 s (bands at 320 k-points) on 16 vCPUs (AMD EPYC), summing to 2.1 min.", "BoltzTraP2, band interpolation and Boltzmann transport, 2 runs (11 atoms, 7 bands): 3 s (110 irreducible k-points) and 4 s (251 irreducible k-points) on 4 vCPUs (AMD EPYC).", "Together these used 34 vCPU-minutes."]}}